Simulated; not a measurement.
{"property": "core-level binding energies and their shifts (XPS)", "surface": "AlN(0001), with OH on three in four of the top Al atoms and H₂O on the rest", "species": "BCl3 (boron trichloride), adsorbed whole. Its B is bonded to 1 O of the surface. It accepts 6 hydrogen bonds. Within the slab 1 O–H bond opened and 1 O–H bond formed.", "structure_from": "r²SCAN+rVV10 in our DFT code relaxed it, after a search with a learned potential. It's the lowest structure found in which the adsorbate stays whole, and its reactions, which may lead lower, weren't searched for. In that functional it lies at -1.92 eV from the clean slab and the free adsorbate.", "series": ["Core levels after adsorption of BCl3 on hydroxylated (0001) faces of semiconductors, changing the compound", "Core levels after adsorption of BCl3 on AlN(0001), changing how the surface is ended"], "slab": "The slab was cut from the bulk crystal, with 4 bilayers, and H on three in four of the back's N atoms, which fills its bands. The lowest 2 bilayers and those H are held. The top's arrangement is the lowest in DFT of several that annealing with the learned potential PET-MAD-S proposed. Here its cell has 48 N, 48 Al, 24 H, 12 O, B and 3 Cl in all, on 1.00 nm², which makes 1.00 of the added species per nm². The slab is undoped, so the field of the crystal's spontaneous polarisation isn't screened by carriers. Its lowest empty level lies at its back, which narrows its gap and can take an adsorbate's electron. The clean face is metastable, as a rearranged form of a slab of 132 atoms lies about 2.1 eV lower in r²SCAN+rVV10.", "definition": "A binding energy is the energy that takes one electron out of that atom's core shell, with the other electrons relaxed and the nuclei held, as in the main line of an X-ray photoelectron spectrum (XPS). It counts from the clean face's vacuum level, with the substrate's own lines held where they are on the clean face, as spectra are aligned in practice. A measured spectrum counts from the sample's Fermi level, and so lies several eV lower, so it's the distances between the lines here, the substrate's included, that compare with one. A shift is this line less the other, so that a positive one is a higher binding energy. Its initial-state part is the change in the depth of the shell's Kohn–Sham level without a hole, and its final-state part is the rest, which is negative where the hole is better screened. Satellites, multiplets and vibrations are left out.", "method": "Plane-wave PAW DFT in VASP 6.6.1, in r²SCAN, HSE06 and PBEsol, all on that one structure, with a cutoff of 450 eV, real-space projectors, Gaussian smearing of 0.05 eV, the Γ point, and the Coulomb kernel cut off across the vacuum. The PAW files are N_GW, Al_GW, H, O, B and Cl_GW. Each energy is the difference of two self-consistent total energies, with and without the hole (ΔSCF). The hole is spherical and has no spin, and the rest of the core is frozen. The runs have no spin. The electron leaves the slab. Our own classical correction turns the thin slab, with a hole in every cell, into a thick solid with one hole. It treats the hole as a charge in a layered dielectric (after Komsa and Pasquarello, Phys. Rev. Lett. 110, 095505, 2013), whose permittivity is the slab's own answer to a field in r²SCAN. With a hole the bands' fillings are held, with few or no empty bands, so VASP's warnings of too few bands and of their order are expected. The energy is minimised until a step gains under 3 meV, or for at most 16 steps (twice, if those still gain over 30), in PBEsol from the ground state's orbitals, and then in each other functional from the last one's. That aims at the state which grows out of the ground state, though where the hole pulls an empty level down, electrons can drift into it. Charges are Bader's, from critic2, and count the hole's own. They're only a rough guide to a shift, since a hole makes its atom's basin swell, and the border between two atoms of one element moves easily. So a species' gain of Bader electrons overstates what the hole draws from the slab, most of all where its atom is bonded to the surface. A bond here is a distance within about 0.4 Å of the sum of two covalent radii.", "scale": "The calculation gives only differences, so each functional is made to match one measured line of each element, which no shift depends on: B 1s at 199.98 eV in BCl3 gas (as given by Beach, 1985); Cl 2p3/2 at 207.39 eV in HCl gas (as given by Beach, 1985); O 1s at 539.9 eV in H2O gas (as given by Ozaki et al., 2016); Al 2p3/2 at 72.7 eV from the Fermi level in aluminium (as given by Preobrajenski et al., 2021), with HSE06 made to match r²SCAN on AlCl3 gas instead; N 1s at 405.52 eV in NH3 gas (as given by Jana and Herbert, 2023). ", "known_errors": "Our lab check was on OH, water and small molecules on oxides, half of them on TiO₂. r²SCAN missed 14 measured shifts between two lines of one element in one sample by 0.30 eV on average, or 11% of their mean size (HSE06 by 0.31 eV and PBEsol by 0.29 eV), and by 1.1 at most, and had the right sign in 14 of the 14 of 0.2 eV or more. It missed 4 distances between lines of unlike elements by 0.34 eV on average, or 0.16% (HSE06 by 0.26 eV and PBEsol by 0.53 eV), and by 0.5 at most. That met our own marks. It had no case like this one, with such a species on this sort of substrate, so these values' errors may be larger. The scale of Al is set in a metallic crystal, and carries over to other materials less well. On such scales r²SCAN's binding energies of gases were off from measurements by -0.1 to +0.1 eV for Sn, -1.2 to -0.3 eV for Ti, -1.1 to -0.3 eV for Cr, +0.3 to +0.4 eV for Fe and +0.2 to +0.9 eV for Co (at most 0.3%), and no other element was tested. A distance between such a line and another element's has that error too, and shifts between like compounds should be surer. On the molecules by which we chose the PAW files, r²SCAN's shifts differed on average from those of all-electron PySCF, whose whole core relaxes, by 0.10 eV for B (3%; 5 molecules; 0.12 eV in the final-state part alone), 0.09 eV for Cl (3%; 7 molecules; 0.03 eV in the final-state part alone), 0.03 eV for O (2%; 8 molecules; 0.05 eV in the final-state part alone), 0.15 eV for Al (6%; 6 molecules; 0.09 eV in the final-state part alone) and 0.04 eV for N (1%; 8 molecules; 0.02 eV in the final-state part alone). In tests on a few insulators and semiconductors, a line moved by 0.03 eV on average and 0.16 at most with the holes twice as far apart, at the same coverage (21 holes, in PBEsol); by 0.03 eV on average and 0.10 at most with a thicker slab (9 holes, in PBEsol); by 0.01 eV on average and 0.08 at most with a finer k-mesh (15 holes, in PBEsol); by 0.03 eV on average and 0.13 at most with a cutoff of 600 eV and exact projectors (9 holes, in r²SCAN). Between our thin slabs of one compound, the distance of the substrate's own lines from each other varies by up to about 0.4 eV (0.7 in SrTiO₃). No shift of a surface species from a free molecule was checked against measurements, and such a one also has the error of the face's vacuum level. The lines are for this coverage, and include the field of the species in the other cells. In three PBEsol tests outside metals, a quarter of the coverage moved a line by 0.14 to 0.37 eV, or 14 to 27% of the species' change to the vacuum level. A line also depends on its structure: bonds 0.02 Å shorter moved one molecule's Hf 4f by 0.22 eV.", "substrate": {"about": "Its own lines are of a hole on one atom near the clean slab's middle, which is only 5 Å under its outermost atoms, moved by their initial-state shifts to the mean of that element's atoms there.", "doubt": "This polar slab has a field of its own, which tilted the inner levels by about 0.38 eV a bilayer in a PBEsol test of one ending. That lowers the top's lines against the substrate's own by roughly 0.55 eV, which isn't taken out, and can be most of a shift.", "binding_energy_eV": {"Al 2p3/2": {"r²SCAN": 78.52, "HSE06": 78.49, "PBEsol": 78.33}, "N 1s": {"r²SCAN": 401.79, "HSE06": 401.89, "PBEsol": 401.9}}, "standard_deviation_of_those_atoms'_levels_in_r²SCAN_eV": {"Al": 0.2, "N": 0.04}, "electronic_permittivity_in_the_slab's_middle_in_r²SCAN": 4.3, "change_of_the_vacuum_level_from_the_clean_face's_in_r²SCAN_eV": 0.95}, "lines": [{"line": "B 1s", "atom": "B1", "which_is": "B in BCl3, bonded to 3 Cl, and to O of the surface", "atoms_like_it_with_itself": 1, "bond_lengths_ang": {"Cl": [1.91, 1.91, 1.96], "surface O": [1.35]}, "height_over_the_clean_face's_outermost_heavy_atom_ang": 1.4, "binding_energy_eV": {"r²SCAN": 197.53, "HSE06": 197.46, "PBEsol": 197.53}, "shifts": [{"from": "free BCl3's B bonded to 3 Cl", "eV": {"r²SCAN": -2.45, "HSE06": -2.52, "PBEsol": -2.45}, "initial-state_part_in_r²SCAN_eV": -1.29, "final-state_part_in_r²SCAN_eV": -1.16}], "in_r²SCAN": {"bader_charge_without_and_with_the_hole_e": [2.14, 1.15], "species'_gain_of_bader_electrons_with_the_hole": 0.45, "correction_for_the_hole's_images_already_included_eV": 3.65}}, {"line": "Cl 2p3/2", "atom": "Cl2", "which_is": "Cl in BCl3, bonded to B", "atoms_like_it_with_itself": 3, "bond_lengths_ang": {"B": [1.91]}, "hydrogen_bonds": ["accepted from O, 2.15 Å from the H", "accepted from O, 2.20 Å from the H"], "height_over_the_clean_face's_outermost_heavy_atom_ang": 2.2, "binding_energy_eV": {"r²SCAN": 203.85, "HSE06": 203.83, "PBEsol": 203.9}, "shifts": [{"from": "free BCl3's Cl bonded to B", "eV": {"r²SCAN": -3.02, "HSE06": -3.07, "PBEsol": -2.96}, "initial-state_part_in_r²SCAN_eV": -1.61, "final-state_part_in_r²SCAN_eV": -1.41}], "in_r²SCAN": {"bader_charge_without_and_with_the_hole_e": [-0.7, 0.03], "species'_gain_of_bader_electrons_with_the_hole": 0.17, "range_of_the_like_atoms'_initial-state_shifts_from_this_one_eV": [-0.05, 0.11], "correction_for_the_hole's_images_already_included_eV": 3.68}}, {"line": "O 1s", "atom": "O3", "which_is": "surface O bonded to Al, and to B of the species", "atoms_like_it_with_itself": 1, "bond_lengths_ang": {"Al": [1.73], "species B": [1.35]}, "height_over_the_clean_face's_outermost_heavy_atom_ang": 0.0, "binding_energy_eV": {"r²SCAN": 535.76, "HSE06": 535.67, "PBEsol": 535.78}, "in_r²SCAN": {"bader_charge_without_and_with_the_hole_e": [-1.64, -0.93], "correction_for_the_hole's_images_already_included_eV": 3.45}}, {"line": "O 1s", "atom": "O4", "which_is": "surface O bonded to 2 H and Al", "atoms_like_it_with_itself": 1, "bond_lengths_ang": {"H": [0.99, 1.03], "Al": [1.81]}, "hydrogen_bonds": ["donated to O, 1.53 Å from the H", "donated to Cl, 2.00 Å from the H"], "height_over_the_clean_face's_outermost_heavy_atom_ang": 0.0, "binding_energy_eV": {"r²SCAN": 538.17, "HSE06": 538.14, "PBEsol": 538.01}, "in_r²SCAN": {"bader_charge_without_and_with_the_hole_e": [-1.46, -0.88], "correction_for_the_hole's_images_already_included_eV": 3.38}}], "agreement_of_the_functionals": {"shifts_whose_sign_they_agree_on": 2, "shifts_whose_sign_they_disagree_on": 0, "their_mean_span": "0.09 eV, or 3% of the shifts' mean size"}, "clean_face's_top_atoms'_binding_energies_in_r²SCAN_eV": ["O bonded to H and Al, 0.0 Å deep: 536.32", "O bonded to 2 H and Al, 0.0 Å deep: 538.47"], "structure": {"about": "In Å, with z along the outward normal. The atoms with lines are numbered, and the rest of the species and the slab's nearest atoms follow.", "cell_ang": [[10.752, 0.0, 0.0], [-5.376, 9.311, 0.0], [0.0, 0.0, 24.0]], "atoms": ["B1 0.00 0.00 0.00", "Cl2 -1.75 -0.05 0.78", "O3 0.02 0.03 -1.35", "O4 2.94 -1.31 -1.42", "Cl 0.88 1.46 0.86", "Cl 0.91 -1.56 0.75", "H 2.29 -1.34 -0.67", "H 3.81 -0.80 -1.20", "Al -0.01 0.07 -3.09", "Al 2.70 -1.46 -3.21", "H 0.21 -2.97 -0.71", "H -2.48 -1.41 -0.71", "H 0.18 2.68 -0.78", "H 2.32 1.78 -0.75", "H -2.44 1.40 -0.71", "O 5.18 -0.17 -1.42", "H 5.38 -2.46 -0.92", "N 4.47 -1.48 -3.80", "O 5.11 -3.20 -1.47", "N 1.78 0.09 -3.74", "N -0.90 -1.49 -3.73", "N -0.90 1.61 -3.74", "O 0.21 3.37 -1.45", "N 1.79 -3.02 -3.73", "O -0.06 -3.53 -1.45", "O -2.85 -1.93 -1.44", "O 2.99 1.84 -1.44", "H 5.45 0.51 -0.80", "O -2.77 1.99 -1.41", "H 3.77 -4.34 -1.12"]}, "run_times": ["the ground state of a slab in VASP, in PBEsol and then r²SCAN and then HSE06, with its answer to a field (136 atoms): 842 s on 16 vCPUs (AMD EPYC).", "a core hole of a slab in VASP, in PBEsol and then r²SCAN and then HSE06, 4 runs (136 atoms): 435 to 629 s each on 16 vCPUs (AMD EPYC, Intel Xeon)."]}